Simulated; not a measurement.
{"property": "hyperfine couplings of a paramagnetic defect, as ESR and ENDOR would see them", "host": "zircon, ZrSiO₄", "formula": "ZrSiO4", "defect": "Al on a site of Si next to a vacancy of O", "symbol": "Al_Si–v_O", "charge": 2, "spin_S": "1/2", "method": "Every coupling is calculated by DFT, and not measured, in the plane-wave PAW program VASP 6.6.1 (a patched build), with the tensors as in Szász, Hornos, Marsman and Gali (Phys. Rev. B 88, 075202). Each is under its method's name: the screened hybrid HSE06; DD-PBE0, an unscreened hybrid with a share of 1/ε∞ = 0.257 of exact exchange (with ε∞ from r²SCAN in our DFT code); the meta-GGA r²SCAN; or the GGA PBEsol. With less exact exchange a trapped carrier tends to spread further. The cell has 180 sites, on r²SCAN's lattice from our DFT code, with the Γ point alone, a cutoff of 400 eV and the PAW files Al_GW, O, Si_GW and Zr_sv_GW. The starting structure and the spin came from an earlier search over sites, shapes and spins, in r²SCAN and HSE06 in our DFT code. HSE06 relaxed it at that spin, aiming at forces under 0.05 eV/Å. Each method was then made self-consistent at that one structure and spin, from HSE06's orbitals. The contact term includes VASP's perturbative term for the core's polarisation at O, which VASP finds with a GGA's potential in every method. It leaves out the frozen core's polarisation at Al, Si and Zr. The calculation is scalar-relativistic, with no spin–orbit coupling, and so has no g shift and no orbital term. It has no vibrations either. Nuclear spins, moments and abundances are from EasySpin's table, after Stone (IAEA INDC(NDS)-0658 and 0650).", "lab_check": "For nuclei other than transition-metal guests' own, the method passed its check against 73 measured couplings of 45 centres: HSE06's median error in a coupling's size was 7%, with 65 within 30%. DD-PBE0's was 7%, r²SCAN's 10% and PBEsol's 19%. HSE06's median error in 16 measured quadrupole couplings' sizes was 8%, and 58 of 71 centres had the point group of their source's model. Signs weren't checked, and many of the measured values were read from abstracts or from others' tables. Another 8 measured centres have no finished calculation.", "known_error": "In tests in HSE06 on a few centres, the largest coupling of the atom with the most spin changed by up to 7% in a cell twice as large (5 centres, in SiC, AlN, Si₃N₄ and HfO₂), by up to 3% with a higher cutoff and finer grids (9 centres), and by under 1% when relaxed further (10). In the first two of those tests, weaker couplings changed by up to 11% and 6%. All of those were at the Γ point. For five more centres in smaller cells of InGaZnO₄, In₂O₃ and ZnO, three of them at a mean-value point, the higher cutoff and finer grids changed none by over 4%. In narrower gaps the spin reaches further, and the errors are larger: for Se⁺ in Si, in PBEsol, 512 sites on a mesh changed the nearest Si's coupling by about 20%, and a weaker one by over a factor of two. Each PAW file was tested on a few small radicals or free ions, against all-electron X2C in PySCF in the same functional, with the coupling's operator by our own code. Each isotope below has VASP's error in a for the worst test with s-like spin, and for the worst with pure p or d spin, whose a comes from polarisation alone, where there was such a test. Those errors are percentages of the all-electron HSE06 value, and a positive one lies on the side away from zero. With p or d spin, much of r²SCAN's and PBEsol's difference from HSE06 in a is this error in the core's treatment, so b and the atoms' spins compare the functionals more fairly. The field gradients weren't tested in that way. Quadrupole couplings of B, Zn, Ga, Ge and In may be somewhat off. Searching 61 defects again, with three times the random moves, found a lower state at 7 of their 183 stable charges (4%).", "definitions": "Couplings are for H = S·A·I, with the state's whole spin S, and include the sign of the isotope's magnetic moment. The isotropic part a is the contact term. The axial part b is half of the dipolar principal value of largest size, so an axial tensor has a + 2b along its axis and a − b across it. At g = 2, 28.0 MHz splits a line by 1 mT. Vzz is the electric field gradient's principal value of largest size, and η is |Vxx − Vyy|/|Vzz|. In the methods other than HSE06, b and Vzz are from the principal values whose axes lie nearest to HSE06's. An atom's spin is the net spin, in electrons, of all the space that is nearer to it than to any other atom, so a vacancy's is shared among its neighbours. The parts by angular momentum are those within its PAW sphere, which misses much of a diffuse orbital and can take in some of a neighbour's. Places are in Å from the defect's middle. They and the axes are in the Cartesian frame of the primitive cell below. A small v is a vacancy.", "notes": ["The quadrupole coupling of Al may be somewhat too small, through its PAW file.", "A small a of Zr is rough, and wasn't used in finding the point group. The couplings were calculated with VASP's fine grid doubled. "], "structure_in_HSE06": {"in_words": "One Al lies between the sites, with 4 O at 1.69 to 1.85 Å. A 4-fold site of Si is empty, 1.68 Å from the Al. A 3-fold site of O is empty, 2.89 Å from the Al. The two empty sites are 1.62 Å apart.", "atoms_as_element_x_y_z_spin": ["Al -0.79 1.20 0.37 0.00", "O 1.61 0.20 1.50 0.93", "O -0.94 0.03 1.58 0.00", "O 0.30 1.23 -0.94 0.00", "O -0.78 2.97 0.81 0.00", "O -2.57 1.20 -0.13 0.00", "Zr 0.39 -3.49 -1.14 0.00", "O 0.40 -2.06 -2.90 0.00", "Zr 0.40 0.14 -2.75 0.00", "O -1.65 -0.15 -2.22 0.00", "O 1.58 -3.24 0.71 0.00", "O -0.81 -3.24 0.72 0.00", "O 2.43 -0.01 -2.21 0.00", "Si 0.49 3.30 1.86 0.00", "Si -2.88 -0.07 -1.17 0.00"]}, "spin_on_all_atoms_by_element": {"HSE06": {"Al": 0.0, "O": 1.02, "Si": 0.0, "Zr": -0.02}, "DD-PBE0": {"Al": 0.0, "O": 1.02, "Si": 0.0, "Zr": -0.02}, "r²SCAN": {"Al": 0.0, "O": 1.02, "Si": 0.0, "Zr": -0.02}, "PBEsol": {"Al": 0.0, "O": 1.02, "Si": 0.0, "Zr": -0.02}}, "isotopes": {"²⁷Al": {"I": "5/2", "γ/2π_MHz/T": 11.103, "Q_barn": 0.1466, "natural_abundance_percent": 100.0, "tests_on_radicals": {"with s-like spin": {"all_electron_a_in_HSE06_MHz": 640, "VASP's_error_percent": {"HSE06": -1, "r²SCAN": -5, "PBEsol": 0}}, "with pure p spin": {"all_electron_a_in_HSE06_MHz": -118, "VASP's_error_percent": {"HSE06": 4, "r²SCAN": 11, "PBEsol": -4}}, "VASP's_error_in_b_in_HSE06_percent": 0}}, "¹⁷O": {"I": "5/2", "γ/2π_MHz/T": -5.774, "Q_barn": -0.0256, "natural_abundance_percent": 0.038, "tests_on_radicals": {"with s-like spin": {"all_electron_a_in_HSE06_MHz": -275, "VASP's_error_percent": {"HSE06": 3, "r²SCAN": 15, "PBEsol": 6}}, "with pure p spin": {"all_electron_a_in_HSE06_MHz": -58.8, "VASP's_error_percent": {"HSE06": 5, "r²SCAN": 69, "PBEsol": 19}}, "VASP's_error_in_b_in_HSE06_percent": 2}}, "⁹¹Zr": {"I": "5/2", "γ/2π_MHz/T": -3.975, "Q_barn": -0.176, "natural_abundance_percent": 11.22, "tests_on_radicals": {"with pure d spin": {"all_electron_a_in_HSE06_MHz": 241, "VASP's_error_percent": {"HSE06": 16, "r²SCAN": 58}}, "with s-like spin": {"all_electron_a_in_HSE06_MHz": -255, "VASP's_error_percent": {"HSE06": -12, "r²SCAN": -9, "PBEsol": -10}}, "VASP's_error_in_b_in_HSE06_percent": 0}}, "²⁹Si": {"I": "1/2", "γ/2π_MHz/T": -8.465, "natural_abundance_percent": 4.6832, "tests_on_radicals": {"with s-like spin": {"all_electron_a_in_HSE06_MHz": -416, "VASP's_error_percent": {"HSE06": 1, "r²SCAN": -5, "PBEsol": 2}}, "with pure p spin": {"all_electron_a_in_HSE06_MHz": -145, "VASP's_error_percent": {"HSE06": 3, "r²SCAN": -15, "PBEsol": 8}}, "VASP's_error_in_b_in_HSE06_percent": -1}}}, "about_the_shells": "No symmetry was imposed on the runs. The approximate point group has those of the crystal's operations that keep the nearby atoms within 0.07 Å (0.2 Å in a flexible network, if its bonds match), and the main spins and their couplings within 15%, in HSE06 or on a mesh if one was run. Spins and tensors are averaged over it, since the supercell and its k-point often have less symmetry than the defect. Where they split like nuclei by more than that, the group found is too low. A shell is the nuclei of one element that lie about as far from the defect's middle and whose principal values match within about 5% of the largest, by symmetry or by chance. Its values are their mean, and its place, neighbours and axis are those of one of them. Only the defect's own atoms, those with the most spin and the most strongly coupled are given, and none that lies nearly as close to the defect's image in the next cell. The values are for one frozen structure, whose spin can be gathered on fewer atoms than ESR finds. A real centre that hops or tunnels between like distortions shows their average, and one on another of the host's sites may differ.", "approximate_point_group": "C1", "shells": [{"nucleus": "²⁷Al", "count": 1, "role": "the defect's own", "place_Å": "-0.79 1.20 0.37", "from_the_nearest_atom_with_the_most_spin_Å": 2.83, "neighbours": "4 O at 1.69 to 1.85 Å", "spin_on_each_atom": {"HSE06": -0.001, "DD-PBE0": -0.001, "r²SCAN": -0.001, "PBEsol": -0.001}, "isotropic_a_MHz": {"HSE06": -0.01, "DD-PBE0": 0.02, "r²SCAN": -0.09, "PBEsol": -0.85}, "axial_b_MHz": {"HSE06": 0.77, "DD-PBE0": 0.77, "r²SCAN": 0.75, "PBEsol": 0.66}, "principal_values_in_HSE06_MHz": [1.52, -0.79, -0.77], "axis_of_b_in_HSE06": "0.84 -0.36 0.40", "quadrupole_coupling_eQVzz/h_MHz": {"HSE06": -18.7, "DD-PBE0": -18.8, "r²SCAN": -18.0, "PBEsol": -18.0}, "η_in_HSE06": 0.53}, {"nucleus": "¹⁷O", "count": 1, "role": "the one with the most spin in HSE06", "place_Å": "1.61 0.20 1.50", "neighbours": "2 Zr at 2.18 to 2.24 Å and 1 O at 2.45 Å", "spin_on_each_atom": {"HSE06": 0.935, "DD-PBE0": 0.936, "r²SCAN": 0.906, "PBEsol": 0.826}, "spin_in_its_sphere_in_HSE06": {"s": 0.012, "p": 0.725}, "isotropic_a_MHz": {"HSE06": -40.9, "DD-PBE0": -41.7, "r²SCAN": -96.2, "PBEsol": -25.4}, "core's_part_of_a_in_HSE06_MHz": 114, "axial_b_MHz": {"HSE06": -133, "DD-PBE0": -133, "r²SCAN": -130, "PBEsol": -117}, "principal_values_in_HSE06_MHz": [-306, 92.5, 91.2], "axis_of_b_in_HSE06": "0.18 0.88 0.44", "quadrupole_coupling_eQVzz/h_MHz": {"HSE06": -16.0, "DD-PBE0": -16.1, "r²SCAN": -15.6, "PBEsol": -13.8}, "η_in_HSE06": 0.2}, {"nucleus": "¹⁷O", "count": 1, "place_Å": "0.51 2.08 2.93", "from_the_nearest_atom_with_the_most_spin_Å": 2.61, "neighbours": "1 Si at 1.62 Å and 2 Zr at 2.14 to 2.28 Å", "spin_on_each_atom": {"HSE06": 0.029, "DD-PBE0": 0.029, "r²SCAN": 0.036, "PBEsol": 0.052}, "spin_in_its_sphere_in_HSE06": {"s": 0.001, "p": 0.026}, "isotropic_a_MHz": {"HSE06": -10.6, "DD-PBE0": -10.6, "r²SCAN": -12.2, "PBEsol": -8.6}, "core's_part_of_a_in_HSE06_MHz": 4.17, "axial_b_MHz": {"HSE06": -5.5, "DD-PBE0": -5.42, "r²SCAN": -6.7, "PBEsol": -8.74}, "principal_values_in_HSE06_MHz": [-21.6, -5.2, -5.03], "axis_of_b_in_HSE06": "-0.59 0.63 0.51", "quadrupole_coupling_eQVzz/h_MHz": {"HSE06": 2.7, "DD-PBE0": 2.69, "r²SCAN": 2.47, "PBEsol": 2.49}, "η_in_HSE06": 0.88}, {"nucleus": "⁹¹Zr", "count": 1, "place_Å": "3.74 0.02 1.87", "from_the_nearest_atom_with_the_most_spin_Å": 2.18, "neighbours": "8 O at 2.11 to 2.31 Å", "spin_on_each_atom": {"HSE06": -0.009, "DD-PBE0": -0.008, "r²SCAN": -0.011, "PBEsol": -0.011}, "spin_in_its_sphere_in_HSE06": {"s": -0.002, "p": -0.001, "d": -0.008}, "isotropic_a_MHz": {"HSE06": 11.4, "DD-PBE0": 10.6, "r²SCAN": 10.3, "PBEsol": 9.25}, "axial_b_MHz": {"HSE06": -0.83, "DD-PBE0": -0.84, "r²SCAN": -0.82, "PBEsol": -0.7}, "principal_values_in_HSE06_MHz": [12.9, 11.5, 9.7], "quadrupole_coupling_eQVzz/h_MHz": {"HSE06": -20.8, "DD-PBE0": -20.8, "r²SCAN": -21.5, "PBEsol": -22.7}, "η_in_HSE06": 0.42}, {"nucleus": "⁹¹Zr", "count": 1, "place_Å": "0.36 -0.01 3.35", "from_the_nearest_atom_with_the_most_spin_Å": 2.24, "neighbours": "8 O at 2.10 to 2.28 Å", "spin_on_each_atom": {"HSE06": -0.012, "DD-PBE0": -0.011, "r²SCAN": -0.013, "PBEsol": -0.013}, "spin_in_its_sphere_in_HSE06": {"s": -0.002, "p": -0.001, "d": -0.009}, "isotropic_a_MHz": {"HSE06": 9.07, "DD-PBE0": 8.99, "r²SCAN": 8.59, "PBEsol": 9.57}, "axial_b_MHz": {"HSE06": 0.25, "DD-PBE0": 0.26, "r²SCAN": 0.18, "PBEsol": 0.27}, "principal_values_in_HSE06_MHz": [9.57, 8.97, 8.66], "axis_of_b_in_HSE06": "-0.55 0.22 0.81", "quadrupole_coupling_eQVzz/h_MHz": {"HSE06": 10.2, "DD-PBE0": 10.3, "r²SCAN": 10.3, "PBEsol": 9.03}, "η_in_HSE06": 0.73}, {"nucleus": "¹⁷O", "count": 1, "place_Å": "2.49 0.00 3.77", "from_the_nearest_atom_with_the_most_spin_Å": 2.45, "neighbours": "1 Si at 1.62 Å and 2 Zr at 2.18 to 2.28 Å", "spin_on_each_atom": {"HSE06": 0.011, "DD-PBE0": 0.011, "r²SCAN": 0.015, "PBEsol": 0.023}, "spin_in_its_sphere_in_HSE06": {"s": 0.001, "p": 0.01}, "isotropic_a_MHz": {"HSE06": -4.39, "DD-PBE0": -4.33, "r²SCAN": -5.97, "PBEsol": -5.2}, "core's_part_of_a_in_HSE06_MHz": 1.67, "axial_b_MHz": {"HSE06": -2.42, "DD-PBE0": -2.39, "r²SCAN": -3.13, "PBEsol": -4.08}, "principal_values_in_HSE06_MHz": [-9.24, -2.34, -1.59], "axis_of_b_in_HSE06": "0.18 -0.65 0.74", "quadrupole_coupling_eQVzz/h_MHz": {"HSE06": -2.69, "DD-PBE0": -2.69, "r²SCAN": -2.52, "PBEsol": -2.45}, "η_in_HSE06": 0.91}, {"nucleus": "²⁹Si", "count": 1, "place_Å": "0.49 3.30 1.86", "from_the_nearest_atom_with_the_most_spin_Å": 3.31, "neighbours": "4 O at 1.61 to 1.68 Å", "spin_on_each_atom": {"HSE06": 0.0, "DD-PBE0": 0.0, "r²SCAN": 0.0, "PBEsol": 0.0}, "isotropic_a_MHz": {"HSE06": 1.19, "DD-PBE0": 1.17, "r²SCAN": 1.6, "PBEsol": 1.94}, "axial_b_MHz": {"HSE06": -0.41, "DD-PBE0": -0.41, "r²SCAN": -0.4, "PBEsol": -0.36}, "principal_values_in_HSE06_MHz": [1.66, 1.54, 0.37], "axis_of_b_in_HSE06": "-0.38 0.92 0.08"}, {"nucleus": "⁹¹Zr", "count": 1, "place_Å": "0.39 3.31 4.85", "from_the_nearest_atom_with_the_most_spin_Å": 4.73, "neighbours": "8 O at 2.13 to 2.32 Å", "spin_on_each_atom": {"HSE06": 0.001, "DD-PBE0": 0.001, "r²SCAN": 0.001, "PBEsol": 0.002}, "spin_in_its_sphere_in_HSE06": {"d": 0.001}, "isotropic_a_MHz": {"HSE06": -0.55, "DD-PBE0": -0.62, "r²SCAN": -0.72, "PBEsol": -0.46}, "axial_b_MHz": {"HSE06": -0.37, "DD-PBE0": -0.36, "r²SCAN": -0.45, "PBEsol": -0.64}, "principal_values_in_HSE06_MHz": [-1.29, -0.2, -0.17], "axis_of_b_in_HSE06": "-0.05 0.59 0.81", "quadrupole_coupling_eQVzz/h_MHz": {"HSE06": -23.5, "DD-PBE0": -23.6, "r²SCAN": -24.0, "PBEsol": -23.8}, "η_in_HSE06": 0.16}], "agreement_between_methods": {"about": "Each is against HSE06. The overlap is 1 − Σ|s − s′|/Σ(|s| + |s′|) over all atoms, and is 1 where their spins are the same. The counts and the mean are over the shells above that have a principal value of 5 MHz or more in HSE06, and the mean is of the changes' sizes, in the principal value whose axis lies nearest to that of HSE06's largest. DD-PBE0 has nearly HSE06's share of exact exchange in this host, so their agreement is little test.", "DD-PBE0": {"overlap_of_the_atoms'_spins": 1.0, "shells_with_the_same_sign_of_a": "5 of 5", "same_strongest_shell": true, "mean_change_in_the_largest_principal_value_percent": 2}, "r²SCAN": {"overlap_of_the_atoms'_spins": 0.97, "shells_with_the_same_sign_of_a": "5 of 5", "same_strongest_shell": true, "mean_change_in_the_largest_principal_value_percent": 16}, "PBEsol": {"overlap_of_the_atoms'_spins": 0.89, "shells_with_the_same_sign_of_a": "5 of 5", "same_strongest_shell": true, "mean_change_in_the_largest_principal_value_percent": 21}}, "host_crystal": {"space_group": "I4_1/amd", "primitive_cell_Å": ["3.3114 3.3114 2.9940", "-3.3114 -3.3114 2.9940", "3.3114 -3.3114 -2.9940"], "supercell_matrix": [[-3, -2, -2], [2, 0, -1], [0, -1, 2]], "nearest_image_Å": 13.8}, "run_times": ["a rough start in PBEsol or PBEsol+U, an HSE06 relaxation, and the couplings in HSE06 and then in the three other methods, in VASP (179 atoms): 19,109 s on 16 vCPUs (Intel Xeon)."]}